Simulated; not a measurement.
{"formula": "Y2Zn3Al", "space_group": "Fmmm", "property": "optical response and colour of a metal", "method": {"name": "r²SCAN", "program": "dft", "known_error": "In our tests on 21 metals, its reflectance near 633 nm missed the measured one by 4 percentage points in the median, but by 19 to 28 in copper, TiN and AuAl₂, and in an earlier test by 38 in VN."}, "notes": ["The spectrum is that of independent particles, without local fields or spin–orbit coupling. The free electrons' damping isn't calculated, but taken as 0.1 eV. The transitions between bands are smeared by 0.1 eV, and their lifetimes, which would smooth peaks and dips, are left out.", "A reflectance is a flat surface's at normal incidence, and the colour is that of its mirror reflection in daylight. They and ε are means over polarisations. The film is free-standing and has that mean ε, and the sunlight is AM1.5G. The sphere is far smaller than the wavelength, and a value for a range is a mean over photon energy. The dip is the lowest clear local minimum from 390 to 750 nm, and its place is only rough.", "The lowest plasmon is taken as the first energy at which ε₁ rises through zero with an ε₂ under 2, or under 5 if that zero is sharp. The strongest peak of energy loss can lie far higher. Over 8 eV ε₁ often grazes zero, so the plasmon can be many eV wide, and another zero could have counted. Its energy hasn't been tested against measurement.", "The remaining notes are on the crystal's structure and ground state.", "The crystal lies 8 meV per atom above another structure of this formula, one built by analogy with a form of Ca₂Zn₃Ga, in space group Cm."], "structure": {"cell": {"a": 7.216, "b": 8.852, "c": 15.312}, "sites": [["Y", "8f", 0.25, 0.25, 0.25], ["Y", "8g", 0.2432, 0, 0], ["Zn", "8i", 0, 0, 0.1663], ["Zn", "16m", 0, 0.2497, 0.4173], ["Al", "8i", 0, 0, 0.3344]], "relaxed_in": "r²SCAN", "starting_structure": "a calculated one from the Alexandria database"}, "values": {"unscreened_plasma_energy_of_free_electrons_eV": 4.21, "least_unscreened_plasma_energy_over_polarisations_eV": 4.07, "polarisation_of_plasmon_and_onset": "none, as they are those of the mean ε", "lowest_plasmon_eV": 13.46, "interband_onset_eV": null, "reflectance_percent": {"450 nm": 30, "550 nm": 50, "633 nm": 58, "650 nm": 59}, "permittivity_at_633_nm": {"ε1": -5.7, "ε2": 11}, "dip_in_reflectance": {"wavelength_nm": 440, "reflectance_percent": 30}, "interband_ε2": {"0.5 eV": 59, "0.75 eV": 27, "1 eV": 14, "1.25 eV": 25, "1.5 eV": 18, "2 eV": 11, "3 eV": 7.7, "5 eV": 8.8}, "plasmonic_quality_−ε1/ε2_at_633_nm": 0.5, "colour_CIELAB": {"L*": 76, "a*": 3, "b*": 21, "C*": 21}, "sunlight_absorbed_by_an_opaque_piece_percent": 41, "daylight_through_a_10_nm_film_percent": 45, "width_of_hyperbolic_range_eV": 0.0, "absorption_of_a_small_sphere_in_water_um2_per_um3": {"400 to 700 nm": 25, "700 to 1350 nm": 6.6}, "mean_interband_ε2_from_800_to_2500_nm": 25}, "ground_state": {"method": "r²SCAN", "program": "dft", "energy_above_hull_meV_per_atom": 8, "magnetic_order": "none"}, "notes_on_the_results": {"notes": ["The free electrons' plasma energy is 4.21 eV (4.1 along a, 4.3 along b and 4.2 along c). The mean ε₁ first rises through zero at 2.56 eV, but with an ε₂ of 5.7 that is too damped to count as a plasmon. The lowest zero that is sharp, or has little loss, is the plasmon at 13.46 eV.", "Up to 8 eV, the mean ε₂ of the transitions between bands has local peaks of 26 at 1.3 eV and 15 at 4.2 eV. It is already over 1 at 0.3 eV, the lowest energy that is looked at, so no onset is given. A clear window, in which it stays under 1 just above the plasmon, is looked for only where the plasmon lies under 5 eV.", "Between 0.5 and 5 eV, a small sphere of it in water absorbs with its most prominent peak at 2.32 eV, where its cross-section for each volume is 32 μm² per μm³ and ε is −1.1 + 5.4i for the polarisation that absorbs most. By 5 eV that cross-section has risen further, to 66. The sphere's plasmon needs ε₁ near −3.5 and a small ε₂.", "From 2.39 eV to 2.90 eV, ε₁ is negative for one polarisation and positive for another, and that is the widest of several such stretches. But to count as hyperbolic it has to be larger in size than ε₂ in both, and no such range is 0.05 eV wide. Within that stretch it comes nearest at 2.61 eV, where ε is −3.7 + 6.6i along a, 2.6 + 5.3i along b and 2.8 + 5.0i along c."]}, "run_times": {"this_property": ["r²SCAN single point with independent-particle optics (12 atoms, 256 k-points, 154 bands, k·p interpolation between the k-points): 3.0 min on 4 vCPUs (AMD EPYC)."]}}